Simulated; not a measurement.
{"series": "CH3NHC*, on the clean faces of conductors", "what_changes": "the face", "about": "These values are gathered from the members' own records, and the series may have further members that aren't given here. A pair of members is compared in the methods that have both. The methods disagree on it if two put it in opposite orders, each by more than any stated margin, and it's otherwise too close to tell if one is within that margin. Signs are counted likewise. A percentage is null where the mean size is within the margin. Agreement between methods doesn't show that they're right.", "quantities": [{"quantity": "the energy of 2 CH4(g) + NH3(g) → CH3NHC* + 3.5 H2(g), in eV", "methods_and_checks": ["Plane-wave PAW DFT. rev-vdW-DF2 made the structures and vibrations, from starts that learned potentials proposed, and r²SCAN+rVV10, optB88-vdW and RPBE are single points on those structures. optB88-vdW is close kin to rev-vdW-DF2, so their agreement shows little, and RPBE has no dispersion, so it binds large fragments too weakly. A star marks what is adsorbed. Each fragment is alone in its cell on a clean face, where a film that grows is crowded and rough. Energies are electronic, with no zero-point energy unless they say so. Against 9 binding energies of H, O and small molecules on Ru, Rh and Ir, derived from measurements, the mean absolute error was 0.33 eV (29% of the mean size) in rev-vdW-DF2, 0.49 (43%) in r²SCAN+rVV10, 0.33 (29%) in optB88-vdW and 0.29 (25%) in RPBE. In rev-vdW-DF2, all of them were too strong. RPBE's error is mostly that of NH₃ and two alkanes, which it binds too weakly or not at all. In rev-vdW-DF2, 7 differences between them of over 0.2 eV (0.61 on average) were 25% off, and 100% had the right sign. So rev-vdW-DF2 missed our pass mark (0.2 eV and 25%, with differences under 50% off and 85% right in sign). Trends between faces are barely tested. No measured case had a halogen, a precursor or a large ligand, or was on Mo or a compound."], "members": [{"member": "Co(0001)", "rev-vdW-DF2": 1.7, "r²SCAN+rVV10": 2.26, "optB88-vdW": 1.71, "RPBE": 2.76}, {"member": "CoAl(110)", "rev-vdW-DF2": 1.31, "r²SCAN+rVV10": 1.48, "optB88-vdW": 1.35, "RPBE": 2.23}, {"member": "CoSi₂(110)", "rev-vdW-DF2": 2.16, "r²SCAN+rVV10": 2.39, "optB88-vdW": 2.12, "RPBE": 3.01}, {"member": "CoSi₂(111)", "rev-vdW-DF2": 2.29, "r²SCAN+rVV10": 2.45, "optB88-vdW": 2.29, "RPBE": 3.15}, {"member": "Cu(111)", "rev-vdW-DF2": 3.01, "r²SCAN+rVV10": 3.18, "optB88-vdW": 2.99, "RPBE": 3.93}, {"member": "Ir(111)", "rev-vdW-DF2": 1.15, "r²SCAN+rVV10": 1.31, "optB88-vdW": 1.2, "RPBE": 2.17}, {"member": "MnP-type RhSi(011)", "rev-vdW-DF2": 2.59, "r²SCAN+rVV10": 2.88, "optB88-vdW": 2.56, "RPBE": 3.55}, {"member": "Mo(110)", "rev-vdW-DF2": 1.11, "r²SCAN+rVV10": 1.31, "optB88-vdW": 1.12, "RPBE": 2.18}, {"member": "Ni(111)", "rev-vdW-DF2": 1.59, "r²SCAN+rVV10": 2.02, "optB88-vdW": 1.59, "RPBE": 2.6}, {"member": "Rh(111)", "rev-vdW-DF2": 1.27, "r²SCAN+rVV10": 1.45, "optB88-vdW": 1.3, "RPBE": 2.29}, {"member": "Ru(0001)", "rev-vdW-DF2": 1.14, "r²SCAN+rVV10": 1.28, "optB88-vdW": 1.21, "RPBE": 2.31}, {"member": "Ru(10-11)", "rev-vdW-DF2": 0.94, "r²SCAN+rVV10": 1.1, "optB88-vdW": 1.03, "RPBE": 2.09}, {"member": "W(110)", "rev-vdW-DF2": 0.89, "r²SCAN+rVV10": 0.99, "optB88-vdW": 0.93, "RPBE": 1.96}, {"member": "δ-Ni₂Si(100)", "rev-vdW-DF2": 2.4, "r²SCAN+rVV10": 2.55, "optB88-vdW": 2.48, "RPBE": 3.49}], "agreement": {"margin": 0.05, "all methods but RPBE": {"on_each_member's_sign": {"agree": 14, "disagree": 0}, "on_each_pair's_order": {"agree": 86, "disagree": 0, "too_close_to_tell": 5}}, "all methods": {"on_each_member's_sign": {"agree": 14, "disagree": 0}, "on_each_pair's_order": {"agree": 83, "disagree": 1, "too_close_to_tell": 7}}, "r²SCAN+rVV10 against rev-vdW-DF2": {"on_each_member's_sign": {"agree": 14, "disagree": 0}, "on_each_pair's_order": {"agree": 86, "disagree": 0, "too_close_to_tell": 5}, "mean_difference": 0.221, "mean_absolute_difference_as_percent_of_the_mean_size": 13.2, "mean_absolute_difference_in_changes_between_members_as_percent_of_their_mean_size": 15.5}, "optB88-vdW against rev-vdW-DF2": {"on_each_member's_sign": {"agree": 14, "disagree": 0}, "on_each_pair's_order": {"agree": 86, "disagree": 0, "too_close_to_tell": 5}, "mean_difference": 0.0236, "mean_absolute_difference_as_percent_of_the_mean_size": 2.2, "mean_absolute_difference_in_changes_between_members_as_percent_of_their_mean_size": 6.1}, "RPBE against rev-vdW-DF2": {"on_each_member's_sign": {"agree": 14, "disagree": 0}, "on_each_pair's_order": {"agree": 83, "disagree": 1, "too_close_to_tell": 7}, "mean_difference": 1.01, "mean_absolute_difference_as_percent_of_the_mean_size": 60.2, "mean_absolute_difference_in_changes_between_members_as_percent_of_their_mean_size": 14.8}}}]}